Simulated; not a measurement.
{"formula": "Ca2Ti2O5Se2", "space_group": "C2/m", "property": "effective masses", "method": {"name": "r²SCAN without spin–orbit coupling or phonons, as the bare bands' conductivity masses, averaged over each edge's carriers at 300 K", "program": "The DFT code and BoltzTraP2 26.3.1"}, "notes": ["A carrier's mass is the harmonic mean over directions.", "The distance to the next band is the least at one k-point, among the states within 0.1 eV of the edge.", "Values are capped at 50 mₑ. A heavier mass is only rough, and the interpolation's noise can make it far too light.", "Coordinates of k are in the reciprocal axes of the conventional cell."], "caution": "Some of these results are doubtful; see the notes after them.", "values": {"electron_mass_mₑ": 0.47, "electron_masses_by_direction_mₑ": {"at 5° from c": 0.24, "along b": 0.91, "at 5° from the normal to the bc plane": 0.95}, "electron_density_of_states_mass_mₑ": 0.58, "effective_density_of_conduction_states_at_300_K_per_cm3": 1.1e+19, "conduction_bottom_at": "zone-boundary point k = (1, 0, −0.5)", "distance_to_the_next_conduction_band_eV": 0.85, "hole_mass_mₑ": 1.9, "hole_masses_by_direction_mₑ": {"along b": 1.2, "along a": 1.3, "normal to the ab plane": "over 50"}, "hole_density_of_states_mass_mₑ": 2.8, "effective_density_of_valence_states_at_300_K_per_cm3": 1.2e+20, "valence_top_at": "zone-boundary point k = (0, 0, 0.5)", "distance_to_the_next_valence_band_eV": 0.18}, "structure": {"cell": {"a": 5.333, "b": 5.327, "c": 12.468, "beta": 92.86}, "sites": [["Ca", "4i", 0.455, 0, 0.6976], ["Ti", "4i", 0.0169, 0, 0.1439], ["O", "2a", 0, 0, 0], ["O", "8j", 0.2283, 0.2518, 0.8133], ["Se", "4i", 0.0652, 0, 0.4119]], "relaxed_in": "r²SCAN", "starting_structure": "a calculated one from the Alexandria database"}, "ground_state": {"method": "r²SCAN", "program": "dft", "energy_above_hull_meV_per_atom": 102, "magnetic_order": "none"}, "notes_on_the_results": {"notes": ["Holes, whose edge lies at the zone-boundary point k = (0, 0, 0.5): 1.21 mₑ along b, 1.30 along a and over 790 normal to the ab plane, with a harmonic mean of 1.88. Their density-of-states mass, with all bands and valleys, is 2.76 mₑ. At the edge's own wavevector, the next band lies 0.24 eV lower. Among the states within 0.1 eV of the edge, that vertical distance falls to about 0.18 eV.", "The gap of these bands, 0.35 eV, is well under HSE06's with spin–orbit coupling, 0.91, so a light band's mass is probably too light.", "The remaining notes are on the crystal's structure and ground state.", "In r²SCAN, a gap as narrow as this crystal's is often half the real one, or less."], "on_the_method": {"known_error": "These bands' gap is far from HSE06's, which our tests don't cover, and a light band's mass can then be off by a factor of two or more."}}, "run_times": {"this_property": ["r²SCAN single point with band energies, 5 runs (11 atoms, 128 k-points): from 11 s (bands at 95 k-points) to 15 s (bands at 320 k-points) on 16 vCPUs (AMD EPYC), summing to 64 s.", "r²SCAN single point with band energies (11 atoms, 128 k-points, bands at 1 k-point): 11 s on 4 vCPUs (AMD EPYC).", "BoltzTraP2, band interpolation and Boltzmann transport (11 atoms, 4 bands, 607 irreducible k-points): 11 s on 4 vCPUs (Intel Xeon).", "Together these used 19 vCPU-minutes."]}}